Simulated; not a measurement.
{"formula": "Y3Sc4Pt4", "space_group": "Immm", "property": "relaxed structure and formation energy", "method": {"name": "r²SCAN", "program": "dft", "known_error": "On alloys and other crystals with few anions or none in our tests, it missed measured formation enthalpies by 0.05 eV per atom and volumes by 1.5% on average. Its competing phases and elements may have used any of our builds. Put on one zero, their energies agreed within 0.13 meV per atom in nine of ten, but about one magnetic run in fifty ended in another state."}, "notes": ["A learned potential took the relaxation's first steps, and DFT finished it. No distortion of lower symmetry was looked for, except any that an order of spins or orbitals brings, so the crystal may be unstable against one.", "The values with spin–orbit coupling rest on a further run, with no atom moved. All the others leave it out.", "The hull is built from a list of measured and predicted phases of these elements, in the same method. Most of those were relaxed by a learned potential and then loosely by DFT, which in a few left the potential's cell as it was.", "In our tests the cohesive energies of 22 transition metals missed by 0.4 eV per atom on average, and a compound carries its elements' errors in proportion.", "The states at the Fermi level are averaged over about 0.1 eV.", "A label such as Y1 counts that element's sites, in the structure's order.", "The formation energy is relative to hcp Y (ferromagnetic in r²SCAN, unlike the real metal; the moments lower that metal by about 40 meV per Y atom), hcp Sc (ferromagnetic in r²SCAN, unlike the real metal; the moments lower that metal by about 40 meV per Sc atom) and fcc Pt.", "Our list of phases has no other structure of this formula, so none was compared."], "structure": {"cell": {"a": 4.299, "b": 7.766, "c": 14.538}, "sites": [["Y", "2a", 0, 0, 0], ["Y", "4j", 0.5, 0, 0.3907], ["Sc", "8l", 0, 0.3021, 0.3276], ["Pt", "4h", 0, 0.1885, 0.5], ["Pt", "4i", 0, 0, 0.2192]], "relaxed_in": "r²SCAN", "before_relaxation": {"source": "a calculated one from the Alexandria database", "space_group": "Immm", "cell": {"a": 4.296, "b": 7.803, "c": 14.625}, "sites": [["Y", "2a", 0, 0, 0], ["Y", "4j", 0.5, 0, 0.3902], ["Sc", "8l", 0, 0.3017, 0.3275], ["Pt", "4h", 0, 0.1902, 0.5], ["Pt", "4i", 0, 0, 0.219]]}}, "values": {"formation_energy_eV_per_atom": -1.031, "energy_above_hull_meV_per_atom": 82, "cohesive_energy_eV_per_atom": 5.68, "band_gap_eV": 0.0, "states_at_fermi_level_per_eV_per_atom": 1.0, "unenhanced_sommerfeld_coefficient_mJ_per_K2_per_mol_of_atoms": 2.36, "density_g_per_cm3": 8.39, "volume_Å3_per_atom": 22.06, "magnetic_order": "none", "formation_energy_with_spin_orbit_eV_per_atom": -1.029, "band_gap_with_spin_orbit_eV": 0.0, "states_at_fermi_level_with_spin_orbit_per_eV_per_atom": 0.99, "dimensions_of_bonding": 3, "is_polar": false, "nearest_neighbours_Å": {"Sc–Pt": 2.66, "Y–Pt": 3.05}, "neighbours": {"Y1": "6 Pt (2 at 3.19 and 4 at 3.24 Å) and 8 Sc at 3.64 Å", "Y2": "6 Pt (4 at 3.05 and 2 at 3.29 Å), 1 Y at 3.18 Å and 6 Sc (4 at 3.31 and 2 at 3.53 Å)", "Sc": "4 Pt (1 at 2.66, 2 at 2.73 and 1 at 2.83 Å), 3 Sc (1 at 3.07 and 2 at 3.22 Å) and 5 Y (2 at 3.31, 1 at 3.53 and 2 at 3.64 Å)", "Pt1": "2 Sc at 2.66 Å (141° apart), 1 Pt at 2.93 Å and 6 Y (4 at 3.05 and 2 at 3.24 Å)", "Pt2": "6 Sc (4 at 2.73 and 2 at 2.83 Å) and 3 Y (1 at 3.19 and 2 at 3.29 Å)"}, "lowest_mixture_of_other_formulas": [{"formula": "YScPt", "space_group": "Pnma", "share_of_atoms": 0.636, "formation_energy_eV_per_atom": -1.057, "structure_is_from": "our own calculations"}, {"formula": "Y2Sc3Pt4", "space_group": "P2_1/c", "share_of_atoms": 0.273, "formation_energy_eV_per_atom": -1.263, "structure_is_from": "Alexandria"}, {"formula": "Sc2Pt", "space_group": "Pnma", "share_of_atoms": 0.091, "formation_energy_eV_per_atom": -1.047, "structure_is_from": "the Materials Project"}], "energy_above_that_mixture_meV_per_atom": 82}, "notes_on_the_results": {"notes": ["No lower state came from starting with parallel or opposed spins."]}, "run_times": {"relaxation_and_ground_state": ["The learned potential PET-MAD, first guess at the structure, which DFT may not use (11 atoms): 13 s on 4 vCPUs (Intel Xeon).", "r²SCAN single point, 16 runs (11 atoms): from 16 s (135 k-points, light settings) to 64 s (135 k-points, spin-polarised, light settings) on 4 vCPUs (Intel Xeon), summing to 11 min.", "r²SCAN single point, 6 runs: from 5 s (11 atoms, 432 k-points) to 57 s (22 atoms, 72 k-points, spin-polarised, light settings) on 16 vCPUs, summing to 1.9 min.", "r²SCAN relaxation (11 atoms, 160 k-points, 6 steps): 16 s on 16 vCPUs (Intel Xeon).", "r²SCAN single point with band energies (11 atoms, 192 k-points, bands at 176 k-points): 16 s on 16 vCPUs (Intel Xeon).", "r²SCAN single point with density of states (11 atoms, 80 k-points, 640-point k-mesh for the density of states): 7 s on 16 vCPUs (AMD EPYC).", "r²SCAN+SOC single point with density of states (11 atoms, 80 k-points, 640-point k-mesh for the density of states): 18 s on 16 vCPUs (AMD EPYC).", "Together these used 88 vCPU-minutes."]}}